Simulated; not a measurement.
{"formula": "Sr5Al3F19", "space_group": "I4/m", "property": "relaxed structure and formation energy", "method": {"name": "r²SCAN", "program": "dft", "known_error": "On oxides and halides in our tests, it missed measured formation enthalpies by 0.07 eV per atom and volumes by 1% on average. Its competing phases and elements may have used any of our builds. Put on one zero, their energies agreed within 0.13 meV per atom in nine of ten, but about one magnetic run in fifty ended in another state."}, "notes": ["A learned potential took the relaxation's first steps, and DFT finished it. No distortion of lower symmetry was looked for, except any that an order of spins or orbitals brings, so the crystal may be unstable against one.", "The hull is built from a list of measured and predicted phases of these elements, in the same method. Most of those were relaxed by a learned potential and then loosely by DFT, which in a few left the potential's cell as it was.", "A label such as Sr1 counts that element's sites, in the structure's order.", "The formation energy is relative to fcc Sr (ferromagnetic in r²SCAN, unlike the real metal; the moments lower that metal by about 8 meV per Sr atom), fcc Al and F₂ molecules.", "Our list of phases has no other structure of this formula, so none was compared.", "The relaxed crystal is itself among the listed phases, one from the Materials Project.", "The gap of a halide in r²SCAN is typically 25 to 35% too narrow, by our tests."], "structure": {"cell": {"a": 14.052, "c": 7.151}, "sites": [["Sr", "4d", 0, 0.5, 0.25], ["Sr", "8h", 0.0544, 0.2178, 0], ["Sr", "8h", 0.2535, 0.4239, 0], ["Al", "4e", 0, 0, 0.2523], ["Al", "8h", 0.1788, 0.6593, 0], ["F", "2a", 0, 0, 0], ["F", "2b", 0, 0, 0.5], ["F", "8h", 0.0728, 0.3831, 0], ["F", "8h", 0.1151, 0.5476, 0], ["F", "8h", 0.2327, 0.2457, 0], ["F", "16i", 0.047, 0.8818, 0.2406], ["F", "16i", 0.0949, 0.7009, 0.1748], ["F", "16i", 0.1051, 0.2441, 0.3276]], "relaxed_in": "r²SCAN", "before_relaxation": {"source": "a calculated one from the Materials Project", "space_group": "I4/m", "cell": {"a": 14.314, "c": 7.247}, "sites": [["Sr", "4d", 0, 0.5, 0.25], ["Sr", "8h", 0.0541, 0.2192, 0], ["Sr", "8h", 0.252, 0.4223, 0], ["Al", "4e", 0, 0, 0.2528], ["Al", "8h", 0.1766, 0.6592, 0], ["F", "2a", 0, 0, 0], ["F", "2b", 0, 0, 0.5], ["F", "8h", 0.0764, 0.3827, 0], ["F", "8h", 0.1111, 0.5485, 0], ["F", "8h", 0.2333, 0.2434, 0], ["F", "16i", 0.0467, 0.8819, 0.2409], ["F", "16i", 0.0929, 0.7014, 0.1745], ["F", "16i", 0.1045, 0.2478, 0.3271]]}}, "values": {"formation_energy_eV_per_atom": -4.085, "energy_above_hull_meV_per_atom": 12, "cohesive_energy_eV_per_atom": 5.43, "band_gap_eV": 7.94, "gap_is_direct": false, "least_direct_gap_eV": 7.97, "density_g_per_cm3": 4.14, "volume_Å3_per_atom": 13.07, "magnetic_order": "none", "dimensions_of_bonding": 3, "is_polar": false, "nearest_neighbours_Å": {"Al–F": 1.77, "Sr–F": 2.34}, "neighbours": {"Sr1": "12 F (4 at 2.50, 4 at 2.63 and 4 at 3.17 Å) [distorted SrF₁₂ cuboctahedron]", "Sr2": "11 F (8 at 2.34 to 2.70 and 3 at 3.09 to 3.15 Å)", "Sr3": "9 F at 2.45 to 2.83 Å [2 more F at 3.32 Å]", "Al1 and Al2": "6 F at 1.77 to 1.82 Å [AlF₆ octahedron, angles 86 to 94°]", "F1 and F2": "2 Al at 1.77 to 1.80 Å (180° apart)", "F3": "4 Sr (1 at 2.34, 1 at 2.60 and 2 at 2.63 Å)", "F4": "1 Al at 1.81 Å and 3 Sr (2 at 2.50 and 1 at 2.61 Å)", "F5": "1 Al at 1.78 Å and 2 Sr at 2.52 and 2.54 Å", "F6 and F7": "1 Al at 1.79 to 1.82 Å and 3 Sr (2 at 2.45 to 2.70 and 1 at 3.09 to 3.17 Å)", "F8": "1 Al at 1.81 Å and 2 Sr at 2.48 and 2.83 Å"}, "shortest_distances_of_other_pairs_Å": {"Sr–Al": 3.47, "Al–Al": 3.54, "Sr–Sr": 3.58}, "lowest_mixture_of_other_formulas": [{"formula": "SrAlF5", "space_group": "P2_1/c", "share_of_atoms": 0.778, "formation_energy_eV_per_atom": -4.056, "structure_is_from": "the Materials Project"}, {"formula": "SrF2", "space_group": "Fm-3m", "share_of_atoms": 0.222, "formation_energy_eV_per_atom": -4.24, "structure_is_from": "the Materials Project"}], "energy_above_that_mixture_meV_per_atom": 12}, "notes_on_the_results": {"notes": ["Through its 12 F, Sr1 shares faces with 6 Sr, and edges with 4 Sr and 4 Al. Through its 11 F, Sr2 shares faces with 4 Sr and 2 Al, edges with 3 Sr and 1 Al, and corners with 3 Sr and 3 Al. Through its 9 F, Sr3 shares faces with 4 Sr and 1 Al, an edge with 1 Sr, and corners with 2 Sr and 5 Al. Through its 6 F, Al1 shares faces with 4 Sr, and corners with 4 Sr and 2 Al (Al–F–Al 180°). Through its 6 F, Al2 shares a face with 1 Sr, edges with 3 Sr, and corners with 6 Sr.", "No moments survive from a start with parallel spins.", "The band gap is indirect, from the zone-boundary point k = (0.5, 0.5, 0.5) to Γ. The least direct gap lies at Γ. Here k is in the reciprocal axes of the conventional cell."]}, "run_times": {"relaxation_and_ground_state": ["The learned potential PET-MAD, first guess at the structure, which DFT may not use (54 atoms): 12 s on 4 vCPUs (Intel Xeon).", "r²SCAN single point (54 atoms, 24 k-points, spin-polarised): 69 s on 4 vCPUs (Intel Xeon 6975P-C).", "r²SCAN single point (54 atoms, 81 k-points): 3 s on one H100 GPU.", "r²SCAN relaxation (54 atoms, 24 k-points, 6 steps): 4 s on one H100 GPU.", "r²SCAN single point with band energies (54 atoms, 24 k-points, bands at 39 k-points): 26 s on 16 vCPUs (AMD EPYC).", "r²SCAN single point with band energies (54 atoms, 24 k-points, bands at 22 k-points): 75 s on 4 vCPUs (Intel Xeon 6975P-C).", "Together these used 17 vCPU-minutes and 7 s of an H100."]}}